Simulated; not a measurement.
{"formula": "Sr3Ni6As4P2", "space_group": "Immm", "property": "plasma frequency and Fermi velocity", "method": {"name": "r²SCAN", "program": "The DFT code and BoltzTraP2 26.3.1", "known_error": "In our tests on 28 metals, its plasma frequencies missed the measured ones by 13% in the median and were mostly too high, most of all in the magnets Fe and FeSn, at 1.7 and 2.6 times the measured."}, "notes": ["BoltzTraP2 interpolated the bands from 901 irreducible k-points. The sums over the Fermi surface are at 300 K, without spin–orbit coupling. The plasma frequency is Drude's, unscreened. All electrons are taken to have one mean free path λ, which isn't calculated. Correlations that make electrons heavier are left out."], "values": {"plasma_frequency_eV": 3.28, "rms_fermi_velocity_1e5_m_per_s": 3.44, "resistivity_times_mean_free_path_1e-16_ohm_m2": 17.2, "lowest_plasma_frequency_eV": 2.18, "highest_plasma_frequency_eV": 4.36, "resistivity_times_mean_free_path_along_best_axis_1e-16_ohm_m2": 9.8, "resistivity_times_mean_free_path_along_worst_axis_1e-16_ohm_m2": 36.5}, "structure": {"cell": {"a": 4.011, "b": 10.703, "c": 12.126}, "sites": [["Sr", "2a", 0, 0, 0], ["Sr", "4i", 0, 0, 0.3181], ["Ni", "4h", 0, 0.2162, 0.5], ["Ni", "8l", 0, 0.2668, 0.1452], ["As", "8l", 0, 0.3405, 0.3336], ["P", "4g", 0, 0.3864, 0]], "relaxed_in": "r²SCAN", "starting_structure": "a calculated one, made by putting other elements into a structure from the Materials Project or the Crystallography Open Database and relaxing it with the learned potential PET-OMat"}, "ground_state": {"method": "r²SCAN", "program": "dft", "energy_above_hull_meV_per_atom": 37, "magnetic_order": "none"}, "notes_on_the_results": {"notes": ["The plasma frequency is 4.36 eV along a, 2.93 along b and 2.18 along c, with a root mean square of 3.28. On their own k-mesh, these sums have 0.60 states per eV and atom at the Fermi level.", "The resistivity times λ is 9.80 × 10⁻¹⁶ Ω m² along a, 22.2 along b and 36.5 along c, with a harmonic mean of 17.2."]}, "run_times": {"this_property": ["r²SCAN single point with band energies, 7 runs (15 atoms, 160 k-points): from 15 s (bands at 60 k-points) to 53 s (bands at 901 k-points) on 16 vCPUs (AMD EPYC), summing to 4.2 min.", "BoltzTraP2, band interpolation and Boltzmann transport, 4 runs (15 atoms, 11 bands): from 3 s (60 irreducible k-points) to 6 s (901 irreducible k-points) on 4 vCPUs (Intel Xeon), summing to 16 s.", "Together these used 69 vCPU-minutes."]}}